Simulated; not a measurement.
{"formula": "SnSe", "space_group": "Cmcm", "property": "point defect", "of": {"defect": "interstitial Sn"}, "method": {"name": "HSE06 supercell at one k-point, with the atoms held where r²SCAN+rVV10 left them after a search in PBEsol, and corrected for its size", "program": "VASP 6.6.1, with our DFT code for the band gap and the permittivities, and pydefect 0.10.1 for the correction", "known_error": "This sort of defect wasn't checked systematically, but donors' levels deeper than 0.1 eV were 0.3 eV from measured ones on average, and anion vacancies' 0.5 eV."}, "notes": ["Only the nearest neighbours are listed, so longer bonds may be left out.", "A shallow level's depth isn't the hybrid's own, since the model takes its mass and permittivity from the study in r²SCAN.", "The remaining notes are on the crystal's structure and ground state.", "A real form can lie above another if it is made at high pressure or temperature. DFT can also misrank two forms, as r²SCAN puts rutile above anatase, and hcp Co above bcc."], "caution": "Some of these results are doubtful; see the notes after them.", "structure": {"cell": {"a": 4.249, "b": 11.787, "c": 4.224}, "sites": [["Sn", "4c", 0, 0.1252, 0.25], ["Se", "4c", 0, 0.3547, 0.25]], "relaxed_in": "r²SCAN+rVV10", "starting_structure": "a calculated one from the Materials Project"}, "values": {"host_band_gap_eV": 0.48, "stable_charges": [2, 1, 0], "further_charges_may_be_stable": true, "transition_levels": [{"charges": "+2/+1", "above_valence_band_eV": 0.48, "below_conduction_band_eV": 0.0, "kind": "shallow donor"}, {"charges": "+1/0", "above_valence_band_eV": 0.48, "below_conduction_band_eV": 0.0, "kind": "shallow donor"}]}, "ground_state": {"method": "r²SCAN+rVV10", "program": "our DFT code", "energy_above_hull_meV_per_atom": 20, "magnetic_order": "none"}, "notes_on_the_results": {"notes": ["By its imaginary polar vibration the perfect crystal would distort at 0 K, and these numbers are for the undistorted form.", "Charges from +4 to 0 were calculated, in a supercell of 48 atoms whose images lie 11.8 Å apart. There, at one mean-value k-point, away from Γ, VASP relaxed 22 defect structures with PBEsol, and then, with r²SCAN+rVV10, the best at each charge that the defect held. A relaxation stops, often at its first step in the second functional, once it is predicted to gain under 4 meV more in the first or 8 meV in the second, and that gain is counted. One that runs out of steps may have up to 50 meV left. The size correction (after Kumagai and Oba) uses a static permittivity taken as 21 to over 200 by axis. In our DFT code's perturbation theory with r²SCAN a polar vibration is imaginary, at 68i cm⁻¹, so the crystal has no static permittivity of its own, and that vibration is taken as real and very soft.", "VASP then ran HSE06 on six of the defect's structures and on the perfect cell, with the atoms held. Those are the states that were stable in r²SCAN or might become so, and the hybrid hasn't tested any other charge. The valence-band top is the perfect cell's highest level, moved by r²SCAN's step from its k-point to the true top, and the gap of 0.5 eV is HSE06's by our DFT code. These values leave out spin–orbit coupling, which narrows the ground state's gap by 0.03 eV.", "As the Fermi level rises through the gap, the defect's charge goes from +2 to +1, then 0. (+2/+1) is shallow: no deeper state of its electron was found, and a hydrogen-like model with a calculated band mass of 0.2 free-electron masses binds it by under 0.01 eV. (+1/0) is shallow: no deeper state of its electron was found, and a hydrogen-like model with a calculated band mass of 0.2 free-electron masses binds it by under 0.01 eV. No negative state was found to be stable in the gap.", "Counting from the valence-band top, the study from r²SCAN+rVV10's energies, in the same gap, has (+2/+1) shallow, under 0.01 eV from the conduction-band bottom by a hydrogen-like model; (+1/0) shallow, under 0.01 eV from the conduction-band bottom by a hydrogen-like model.", "At a charge of +2, it has 3 Se at 2.75 to 2.85 Å and 2 Sn at 2.83 to 3.24 Å, and one Sn atom has moved 1.3 Å away from it.", "No run was made at a negative charge, since the search stops where PBEsol shows no level of the defect's own for more electrons, so such a state isn't ruled out.", "These further numbers aren't settled. Another state at a charge of +1 isn't counted, since some of the charge is in a band. If it is counted, then by HSE06's own states, at +4, +3, +2, +1 and 0, (+2/+1) lies 0.49 eV inside the conduction band. The energy of so spread an electron depends on the cell. At its one k-point, the perfect crystal's lowest empty level lies 0.79 eV above the conduction-band bottom, and the electron gains up to 0.10 eV by exchange with itself.", "The remaining notes are on the crystal's structure and ground state.", "The crystal lies 20 meV per atom above another structure of this formula, one from the Materials Project in space group Pnma.", "In r²SCAN+rVV10, a gap as narrow as this crystal's is often half the real one, or less."]}, "run_times": {"this_property": ["Our DFT code, r²SCAN single point, 2 runs (4 atoms): 4 s (120 k-points) and 7 s (420 k-points) on 4 vCPUs (AMD EPYC).", "Our DFT code, r²SCAN single point with band energies, 4 runs (4 atoms): from 5 s (192 k-points, bands at 4 k-points) to 12 s (216 k-points, bands at 203 k-points) on 4 vCPUs (AMD EPYC), summing to 30 s.", "Our DFT code, HSE06 single point with band energies (4 atoms, 189 k-points, bands at 10 k-points): 87 s on 16 vCPUs (AMD EPYC).", "Our DFT code, r²SCAN DFPT Γ-point phonons, permittivity and Born charges with their ground state (4 atoms, 420 k-points, 990-point k-mesh for the density and further k-points of its own for the field's response): 77 s on 16 vCPUs (AMD EPYC).", "pydefect, finite-size charge corrections, 25 runs: 2 to 4 s each on 4 vCPUs, summing to 74 s.", "Its runs, timed or not, include those on the perfect crystal, and the semilocal search for the defect's structures."]}}